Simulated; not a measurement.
{"formula": "FeOTe", "space_group": "Pmma", "property": "band gap", "method": {"name": "HSE06, without phonons or spin–orbit coupling", "program": "dft", "known_error": "In our tests HSE06 left no gap in two magnets that are measured to have one of about 1 eV or more."}, "notes": ["The calculation keeps the crystal's symmetry, so it could miss a gap that needs orbitals or charges to order, or atoms to pair.", "The remaining notes are on the crystal's structure and ground state.", "Without a U, r²SCAN+rVV10 can turn an insulating oxide or halide with moments into a metal.", "r²SCAN+rVV10 can give a metal moments that are too large, or that the real one lacks, and can choose the wrong order."], "caution": "The crystal's structure or ground state is in some doubt; see the notes after the results.", "values": {"band_gap_eV": 0.0}, "structure": {"cell": {"a": 4.439, "b": 5.799, "c": 3.898}, "sites": [["Fe", "2e", 0.25, 0, 0.2469], ["O", "2e", 0.25, 0, 0.7474], ["Te", "2f", 0.25, 0.5, 0.2504]], "relaxed_in": "r²SCAN+rVV10", "starting_structure": "a calculated one, made by putting other elements into a structure from the Materials Project or the Crystallography Open Database and relaxing it with the learned potential PET-OMat"}, "ground_state": {"method": "r²SCAN+rVV10", "program": "dft", "energy_above_hull_meV_per_atom": 217, "band_gap_eV": 0.0, "band_gap_with_spin_orbit_eV": 0.0, "magnetic_order": "antiferromagnetic", "kind_of_order_is_decided_in_this_method": false}, "notes_on_the_results": {"notes": ["The remaining notes are on the crystal's structure and ground state.", "The crystal's structure is within 0.1 Å of space group Cmmm.", "The crystal's relaxation began in space group P4/nmm with 6 atoms in the primitive cell, and didn't keep that symmetry.", "Another structure of this formula, one from Alexandria in space group Pm, lies 73 meV per atom below the crystal.", "Against the structure on which the magnetic orders were first compared, the lowest one's relaxation strains the crystal by up to 7.1%.", "The magnetic order is in doubt, since the runs that ranked the orders may have filled the orbitals differently."]}, "run_times": {"this_property": ["HSE06 single point with band energies, 2 runs (12 atoms, 72 k-points, bands at 12 k-points, spin-polarised): 34 to 39 min each on 16 vCPUs (AMD EPYC).", "PBEsol+U single point, 2 runs (12 atoms, 18 k-points, spin-polarised): 7 s each on 4 vCPUs (AMD EPYC).", "PBEsol+U search for the lowest filling of the orbitals (12 atoms, 18 k-points, spin-polarised, light settings): 35 s on 4 vCPUs (AMD EPYC).", "Together these used 19 vCPU-hours."]}}